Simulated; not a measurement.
{"series": "Wet etching by acetic acid, with 3 further water molecules: Si–OSiH₃, with OH or CH₃ on the centre", "what_changes": "the number of CH₃ groups on the centre", "about": "These values are gathered from the members' own records, and the series may have further members that aren't given here. A pair of members is compared in the methods that have both. The methods disagree on it if two put it in opposite orders, each by more than any stated margin, and it's otherwise too close to tell if one is within that margin. Signs are counted likewise. A percentage is null where the mean size is within the margin. Agreement between methods doesn't show that they're right.", "quantities": [{"quantity": "the free-energy barrier at 25 °C, in kJ/mol, as the largest rise from the separate reactants, their complex or an intermediate", "methods_and_checks": ["Each cluster is a free molecule, whose name gives the bond that breaks after a dash, or as atoms 1 and 2 of its SMILES, and one step's rate isn't a film's etch rate. The functionals' values are def2-TZVPD single points by PySCF 2.15.1, in SMD water unless another continuum is named, on B3LYP-D4's structures, which a learned potential proposed, and with B3LYP-D4's vibrations. Any CCSD(T) is Psi4 1.11's DLPNO, with MP2's correction to the basis limit and ωB97M-V's solvation. The separate reactants are the cluster alone, and the etchant with its waters, each at 1 mol/L but for water, which is pure. Every method's barrier is along the path whose top is the lowest found by ωB97M-V, though it may start from a minimum beside that path, and every method's highest free energy is on that same path, which needn't be the lowest by the other methods. These calculations missed their check against measurements. ωB97M-V's barriers are 13 kJ/mol (17%) off on average for molecules in water, and order 49 of 53 clearly different pairs rightly, but its differences are about as far off as the measured ones are large. Against films' etch rates it's 27 kJ/mol (30%) off for Si, Ge and their compounds, and 44 (54%) too low for metals' oxides. It orders only 24 of 35 clear pairs of films rightly, and wrongly makes nitride faster than silica in dilute HF, and Ge slower than Si in H₂O₂."], "members": [{"member": "Si(OH)₃–OSiH₃", "note": "Associative.", "ωB97M-V": 79.2, "PBE0-D3(BJ)": 79.9, "r²SCAN-D4": 73.5, "LC-ωPBE-D3(BJ)": 80.1, "ωB97M-V in C-PCM": 88.0}, {"member": "Si(CH₃)(OH)₂–OSiH₃", "note": "Associative.", "ωB97M-V": 82.0, "PBE0-D3(BJ)": 85.1, "r²SCAN-D4": 82.3, "LC-ωPBE-D3(BJ)": 86.0, "ωB97M-V in C-PCM": 84.7}, {"member": "Si(CH₃)₃–OSiH₃", "note": "Associative.", "ωB97M-V": 115.3, "PBE0-D3(BJ)": 118.9, "r²SCAN-D4": 113.3, "LC-ωPBE-D3(BJ)": 118.6, "ωB97M-V in C-PCM": 133.8}], "agreement": {"margin": 4.0, "all methods": {"on_each_member's_sign": {"agree": 3, "disagree": 0}, "on_each_pair's_order": {"agree": 2, "disagree": 0, "too_close_to_tell": 1}}, "PBE0-D3(BJ) against ωB97M-V": {"on_each_member's_sign": {"agree": 3, "disagree": 0}, "on_each_pair's_order": {"agree": 2, "disagree": 0, "too_close_to_tell": 1}, "mean_difference": 2.47, "mean_absolute_difference_as_percent_of_the_mean_size": 2.7, "mean_absolute_difference_in_changes_between_members_as_percent_of_their_mean_size": 8.0}, "r²SCAN-D4 against ωB97M-V": {"on_each_member's_sign": {"agree": 3, "disagree": 0}, "on_each_pair's_order": {"agree": 2, "disagree": 0, "too_close_to_tell": 1}, "mean_difference": -2.47, "mean_absolute_difference_as_percent_of_the_mean_size": 2.9, "mean_absolute_difference_in_changes_between_members_as_percent_of_their_mean_size": 16.6}, "LC-ωPBE-D3(BJ) against ωB97M-V": {"on_each_member's_sign": {"agree": 3, "disagree": 0}, "on_each_pair's_order": {"agree": 2, "disagree": 0, "too_close_to_tell": 1}, "mean_difference": 2.73, "mean_absolute_difference_as_percent_of_the_mean_size": 3.0, "mean_absolute_difference_in_changes_between_members_as_percent_of_their_mean_size": 8.6}, "ωB97M-V in C-PCM against ωB97M-V": {"on_each_member's_sign": {"agree": 3, "disagree": 0}, "on_each_pair's_order": {"agree": 2, "disagree": 0, "too_close_to_tell": 1}, "mean_difference": 10.0, "mean_absolute_difference_as_percent_of_the_mean_size": 10.8, "mean_absolute_difference_in_changes_between_members_as_percent_of_their_mean_size": 43.8}}}, {"quantity": "the path's highest free energy above the separate reactants at 25 °C, in kJ/mol", "methods_and_checks": ["Each cluster is a free molecule, whose name gives the bond that breaks after a dash, or as atoms 1 and 2 of its SMILES, and one step's rate isn't a film's etch rate. The functionals' values are def2-TZVPD single points by PySCF 2.15.1, in SMD water unless another continuum is named, on B3LYP-D4's structures, which a learned potential proposed, and with B3LYP-D4's vibrations. Any CCSD(T) is Psi4 1.11's DLPNO, with MP2's correction to the basis limit and ωB97M-V's solvation. The separate reactants are the cluster alone, and the etchant with its waters, each at 1 mol/L but for water, which is pure. Every method's barrier is along the path whose top is the lowest found by ωB97M-V, though it may start from a minimum beside that path, and every method's highest free energy is on that same path, which needn't be the lowest by the other methods. These calculations missed their check against measurements. ωB97M-V's barriers are 13 kJ/mol (17%) off on average for molecules in water, and order 49 of 53 clearly different pairs rightly, but its differences are about as far off as the measured ones are large. Against films' etch rates it's 27 kJ/mol (30%) off for Si, Ge and their compounds, and 44 (54%) too low for metals' oxides. It orders only 24 of 35 clear pairs of films rightly, and wrongly makes nitride faster than silica in dilute HF, and Ge slower than Si in H₂O₂."], "members": [{"member": "Si(OH)₃–OSiH₃", "ωB97M-V": 79.2, "PBE0-D3(BJ)": 79.9, "r²SCAN-D4": 73.5, "LC-ωPBE-D3(BJ)": 80.1, "ωB97M-V in C-PCM": 88.0}, {"member": "Si(CH₃)(OH)₂–OSiH₃", "ωB97M-V": 82.0, "PBE0-D3(BJ)": 85.1, "r²SCAN-D4": 82.3, "LC-ωPBE-D3(BJ)": 86.0, "ωB97M-V in C-PCM": 84.7}, {"member": "Si(CH₃)₃–OSiH₃", "ωB97M-V": 115.3, "PBE0-D3(BJ)": 118.9, "r²SCAN-D4": 113.3, "LC-ωPBE-D3(BJ)": 118.6, "ωB97M-V in C-PCM": 133.8}], "agreement": {"margin": 4.0, "all methods": {"on_each_member's_sign": {"agree": 3, "disagree": 0}, "on_each_pair's_order": {"agree": 2, "disagree": 0, "too_close_to_tell": 1}}, "PBE0-D3(BJ) against ωB97M-V": {"on_each_member's_sign": {"agree": 3, "disagree": 0}, "on_each_pair's_order": {"agree": 2, "disagree": 0, "too_close_to_tell": 1}, "mean_difference": 2.47, "mean_absolute_difference_as_percent_of_the_mean_size": 2.7, "mean_absolute_difference_in_changes_between_members_as_percent_of_their_mean_size": 8.0}, "r²SCAN-D4 against ωB97M-V": {"on_each_member's_sign": {"agree": 3, "disagree": 0}, "on_each_pair's_order": {"agree": 2, "disagree": 0, "too_close_to_tell": 1}, "mean_difference": -2.47, "mean_absolute_difference_as_percent_of_the_mean_size": 2.9, "mean_absolute_difference_in_changes_between_members_as_percent_of_their_mean_size": 16.6}, "LC-ωPBE-D3(BJ) against ωB97M-V": {"on_each_member's_sign": {"agree": 3, "disagree": 0}, "on_each_pair's_order": {"agree": 2, "disagree": 0, "too_close_to_tell": 1}, "mean_difference": 2.73, "mean_absolute_difference_as_percent_of_the_mean_size": 3.0, "mean_absolute_difference_in_changes_between_members_as_percent_of_their_mean_size": 8.6}, "ωB97M-V in C-PCM against ωB97M-V": {"on_each_member's_sign": {"agree": 3, "disagree": 0}, "on_each_pair's_order": {"agree": 2, "disagree": 0, "too_close_to_tell": 1}, "mean_difference": 10.0, "mean_absolute_difference_as_percent_of_the_mean_size": 10.8, "mean_absolute_difference_in_changes_between_members_as_percent_of_their_mean_size": 43.8}}}, {"quantity": "the free energy of the whole reaction with the neutral reagent, between separate molecules with no explicit water at 25 °C, in kJ/mol", "methods_and_checks": ["Each cluster is a free molecule, whose name gives the bond that breaks after a dash, or as atoms 1 and 2 of its SMILES, and one step's rate isn't a film's etch rate. The functionals' values are def2-TZVPD single points by PySCF 2.15.1, in SMD water unless another continuum is named, on B3LYP-D4's structures, which a learned potential proposed, and with B3LYP-D4's vibrations. Any CCSD(T) is Psi4 1.11's DLPNO, with MP2's correction to the basis limit and ωB97M-V's solvation. The separate reactants are the cluster alone, and the etchant with its waters, each at 1 mol/L but for water, which is pure.", "Against eight measured equilibria, ωB97M-V's net reactions are 28 kJ/mol (109%) too favourable for the four in which HF replaces a borate's OH, and 6 (47%) off on average for the rest."], "members": [{"member": "Si(OH)₃–OSiH₃", "ωB97M-V": 28.0, "PBE0-D3(BJ)": 29.9, "r²SCAN-D4": 28.5, "LC-ωPBE-D3(BJ)": 30.6, "CCSD(T)": 29.7, "ωB97M-V in C-PCM": 28.7}, {"member": "Si(CH₃)(OH)₂–OSiH₃", "ωB97M-V": 22.1, "PBE0-D3(BJ)": 24.2, "r²SCAN-D4": 23.2, "LC-ωPBE-D3(BJ)": 24.1, "CCSD(T)": 24.4, "ωB97M-V in C-PCM": 23.7}, {"member": "Si(CH₃)₃–OSiH₃", "ωB97M-V": 18.7, "PBE0-D3(BJ)": 20.6, "r²SCAN-D4": 20.1, "LC-ωPBE-D3(BJ)": 20.8, "CCSD(T)": 19.9, "ωB97M-V in C-PCM": 20.9}], "agreement": {"margin": 4.0, "all methods": {"on_each_member's_sign": {"agree": 3, "disagree": 0}, "on_each_pair's_order": {"agree": 2, "disagree": 0, "too_close_to_tell": 1}}, "PBE0-D3(BJ) against ωB97M-V": {"on_each_member's_sign": {"agree": 3, "disagree": 0}, "on_each_pair's_order": {"agree": 2, "disagree": 0, "too_close_to_tell": 1}, "mean_difference": 1.97, "mean_absolute_difference_as_percent_of_the_mean_size": 8.6, "mean_absolute_difference_in_changes_between_members_as_percent_of_their_mean_size": 2.2}, "r²SCAN-D4 against ωB97M-V": {"on_each_member's_sign": {"agree": 3, "disagree": 0}, "on_each_pair's_order": {"agree": 2, "disagree": 0, "too_close_to_tell": 1}, "mean_difference": 1.0, "mean_absolute_difference_as_percent_of_the_mean_size": 4.4, "mean_absolute_difference_in_changes_between_members_as_percent_of_their_mean_size": 9.7}, "LC-ωPBE-D3(BJ) against ωB97M-V": {"on_each_member's_sign": {"agree": 3, "disagree": 0}, "on_each_pair's_order": {"agree": 2, "disagree": 0, "too_close_to_tell": 1}, "mean_difference": 2.23, "mean_absolute_difference_as_percent_of_the_mean_size": 9.7, "mean_absolute_difference_in_changes_between_members_as_percent_of_their_mean_size": 6.5}, "CCSD(T) against ωB97M-V": {"on_each_member's_sign": {"agree": 3, "disagree": 0}, "on_each_pair's_order": {"agree": 2, "disagree": 0, "too_close_to_tell": 1}, "mean_difference": 1.73, "mean_absolute_difference_as_percent_of_the_mean_size": 7.6, "mean_absolute_difference_in_changes_between_members_as_percent_of_their_mean_size": 11.8}, "ωB97M-V in C-PCM against ωB97M-V": {"on_each_member's_sign": {"agree": 3, "disagree": 0}, "on_each_pair's_order": {"agree": 2, "disagree": 0, "too_close_to_tell": 1}, "mean_difference": 1.5, "mean_absolute_difference_as_percent_of_the_mean_size": 6.5, "mean_absolute_difference_in_changes_between_members_as_percent_of_their_mean_size": 16.1}}}]}